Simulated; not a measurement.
{"title": "On LiF(100), Si(CH₃)₃(OCH₃) hands one OCH₃ to one Li atom, and leaves with one of the surface's halogen atoms", "sort": "barrier of a ligand exchange", "process": "A model of a step in thermal atomic layer etching. Materials and reagents are varied systematically, so this pair needn't be a known or workable etch.", "equation": "F* + Si(CH₃)₃(OCH₃) → OCH₃* + SiF(CH₃)₃", "notation": "A star marks what is bound to the surface. Each gas is the one written molecule, though some would condense or form dimers, as those of Al and Ga do strongly.", "surface": "LiF(100). The reacting atom is one of the top Li atoms, chosen for its low coordination. It starts with 5 F as neighbours, of which no F is terminal. Only paths that hand the ligand to that atom were searched.", "series": [{"series": "On fluorides and fluorinated surfaces, Si(CH₃)₃(OCH₃) hands one OCH₃ to a metal atom, and leaves with one of the surface's halogen atoms", "what_changes": "the surface", "here": "LiF(100)"}, {"series": "On LiF(100), a reagent hands one OCH₃ to one Li atom, and leaves with one of the surface's halogen atoms", "what_changes": "the reagent", "here": "Si(CH₃)₃(OCH₃)"}, {"series": "On LiF(100), Si(CH₃)₃L hands one L to one Li atom, and leaves with one of the surface's halogen atoms", "what_changes": "the ligand L", "here": "OCH₃"}], "method": {"slab": "The slab was cut from the crystal, at r²SCAN+rVV10's lattice, as a stoichiometric and nonpolar one whose ending the learned potential PET-MAD chose. Both its sides were relaxed in r²SCAN+rVV10 before its lowest atoms were held. For this record DFT relaxed all but the 60 held atoms of the slab's 150 (Li₇₅F₇₅), in a periodic cell of 11.58 by 11.58 Å at 118° (1.18 nm²) that is 27.5 Å high.", "dft": "Plane-wave PAW DFT, with a cutoff of 570 eV (around which the plane waves fade out), the Γ point alone, Gaussian smearing of 0.02 eV and a dipole correction. Each gas is one molecule in a box, at the same cutoff. Structures were converged on r²SCAN+rVV10's own forces, to 0.03 eV/Å unless a doubt says otherwise, by our optimiser, in which a learned potential only chooses the next point. Each energy is then a single point with a search for lower electronic states, magnetic ones included. The values in HSE06-D3(BJ), rev-vdW-DF2, RPBE and ωB97M-V are such single points on r²SCAN+rVV10's structures, and not those methods' own minima or saddles. RPBE has no dispersion term, so can put a state that dispersion binds, as it does a large adsorbed molecule, far too high.", "search": "Paths were searched with the potential PET-MAD (PET-MAD-S 1.6, learned from r²SCAN without spin), with D3(BJ) added. From 16 choices of reacting atoms it relaxed 209 poses with the bonds half made, tried to climb from 41 of them to saddles, and drove the bonds from 20 other starts, and found 32 paths, repeats included. The choices were of these sorts: Si goes to a bridging F of the same Li atom; Si goes to a bridging F that isn't bonded to that Li atom. 2 of the lowest paths were then tried in DFT. The record gives one that runs downhill from the gas if there is one, and otherwise the lowest, preferring those without side reactions. Each saddle has a negative curvature in DFT, and was followed down on both sides. A lower path, or another reaction altogether, may exist. Any barrier between the gas and the path's start wasn't searched for in DFT. Where a path's products lie above its saddle, it was ranked mostly by their energy in the potential. The potential also searched for deeper bound states, from about 30 starts in which the ligand had already passed. In r²SCAN+rVV10, none had a rise to the products over 0.1 eV above the path's largest.", "zero_point_terms": "They are harmonic, from the vibrations of 16 atoms at and around the reacting bonds, with all the others held. None is given for a value whose free molecule isn't wholly among those atoms.", "warnings": "The optimiser's points go through the program's interface for dynamics, which can warn of a trajectory's energy whenever the search jumps to an unrelated structure. A real change of electronic state at a given structure shows against its single point, and is then listed as a doubt."}, "known_errors": ["This sort missed our check against the temperatures at which chlorosilanes begin to exchange Cl for F on fluoride powders, which tests only an order. Over 14 cases, the path's highest point over the free reagent in r²SCAN+rVV10 put 16 of 22 like pairs (73%) in the measured order, where the mark was 75% and chance gives 50%. No other reagent or sort of surface was tested. Si(CH₃)₄, which doesn't react, lay above SiCl₄ on 5 of the 5 fluorides that have both values, where the mark was 5 of 6. No single step's measured barrier was found.", "A search with twice the effort and another seed led DFT to a highest saddle or a product over 0.1 eV lower in 8 of 28 repeated cases (by up to 1.19 eV), and to another sort of outcome in 3. On bare oxides alone, it found a lower one in 4 of 7. A finer k-mesh changed 14 cases' energies by 0.003 eV on average (0.4% of their mean size), and by at most 0.01.", "Molecules and crystals passed our check of the changes between like cases, against measured or tabulated enthalpies, which include the vibrations that these energies lack. r²SCAN+rVV10's mean errors, with their shares of the enthalpies' mean size, were 0.17 eV (5%) for 19 sublimations of halides, 0.10 eV (9%) for 13 gaseous dimers and adducts, 0.31 eV (33%) for 9 gas reactions that each exchange two to four F for Cl (half of it from InF₃ alone) and 0.33 eV (35%) for 4 reactions that form gaseous acetylacetonates. In the first two groups its values mostly lie above the enthalpies. On r²SCAN+rVV10's structures the four shares were 4, 8, 50 and 52% in HSE06-D3(BJ); 11, 10, 39 and 46% in rev-vdW-DF2; 43, 42, 41 and 53% in RPBE; 4, 5, 35 and 24% in ωB97M-V.", "Energies are electronic ones, extrapolated to no smearing, with no zero-point, thermal or entropy terms and no spin–orbit coupling. They hold for this slab and coverage, and the slab's size wasn't varied for this case."], "doubts": ["Some of these results are doubtful; see the notes after them."], "reacting_bonds": {"site_and_mechanism": "Si goes to a bridging F of the same Li atom", "bonds_to_form": ["O164–Li52", "Si151–F123"], "bonds_to_break": ["Si151–O164"], "bonds_free_to_break_or_stay": ["F123–Li52"]}, "outcome": "One saddle was found on the path. The step's largest rise is from the path's start to the products apart.", "values": [{"quantity": "barrier", "definition": "The energy of the saddle less that of the path's start.", "eV": {"r²SCAN+rVV10": 2.25, "HSE06-D3(BJ)": 2.21, "rev-vdW-DF2": 2.14, "RPBE": 2.17, "ωB97M-V": 2.26}, "agreement": "The slab's 4 methods with dispersion span 0.12 eV, or 5% of r²SCAN+rVV10's value.", "zero_point_term_to_add_eV": {"r²SCAN+rVV10": 0.01}}, {"quantity": "saddle's energy from the gas", "definition": "The energy of the saddle less that of the reactants apart. It's negative where the saddle lies below the gas's level.", "eV": {"r²SCAN+rVV10": 1.68, "HSE06-D3(BJ)": 1.44, "rev-vdW-DF2": 1.7, "RPBE": 2.47, "ωB97M-V": 1.7}, "agreement": "The slab's 4 methods with dispersion agree on the sign, and span 0.26 eV, or 15% of r²SCAN+rVV10's value. RPBE, without dispersion, has the same sign as r²SCAN+rVV10."}, {"quantity": "reverse barrier", "definition": "The energy of the saddle less that of the path's end.", "eV": {"r²SCAN+rVV10": 0.17, "HSE06-D3(BJ)": 0.23, "rev-vdW-DF2": 0.22, "RPBE": 0.39, "ωB97M-V": 0.16}, "agreement": "The slab's 4 methods with dispersion span 0.07 eV, or 41% of r²SCAN+rVV10's value.", "zero_point_term_to_add_eV": {"r²SCAN+rVV10": -0.02}}, {"quantity": "largest rise", "definition": "Each method's own largest rise from one state to a later one, between the reactants and the products, among the states that it calculated. In r²SCAN+rVV10 it's from the path's start to the products apart.", "eV": {"r²SCAN+rVV10": 3.18, "HSE06-D3(BJ)": 3.22, "rev-vdW-DF2": 2.85, "RPBE": 2.47, "ωB97M-V": 3.15}, "agreement": "The slab's 4 methods with dispersion span 0.37 eV, or 12% of r²SCAN+rVV10's value."}, {"quantity": "adsorption energy", "definition": "The energy of the path's start less that of the reactants apart. It's negative where the gas binds, before it reacts. Only places near the reacting sites were searched.", "eV": {"r²SCAN+rVV10": -0.57, "HSE06-D3(BJ)": -0.77, "rev-vdW-DF2": -0.44, "RPBE": 0.3, "ωB97M-V": -0.56}, "agreement": "The slab's 4 methods with dispersion agree on the sign, and span 0.33 eV, or 58% of r²SCAN+rVV10's value. RPBE, without dispersion, has the opposite sign to r²SCAN+rVV10."}, {"quantity": "reaction energy", "definition": "The energy of the products apart less that of the reactants apart. It's negative where the step releases energy. The surface after was relaxed from this path's end, and may not be in its lowest form.", "eV": {"r²SCAN+rVV10": 2.6, "HSE06-D3(BJ)": 2.45, "rev-vdW-DF2": 2.4, "RPBE": 2.11, "ωB97M-V": 2.59}, "agreement": "The slab's 4 methods with dispersion agree on the sign, and span 0.20 eV, or 8% of r²SCAN+rVV10's value. RPBE, without dispersion, has the same sign as r²SCAN+rVV10."}, {"quantity": "reaction energy before anything leaves", "definition": "The energy of the path's end less that of the reactants apart.", "eV": {"r²SCAN+rVV10": 1.51, "HSE06-D3(BJ)": 1.21, "rev-vdW-DF2": 1.48, "RPBE": 2.08, "ωB97M-V": 1.54}, "agreement": "The slab's 4 methods with dispersion agree on the sign, and span 0.33 eV, or 22% of r²SCAN+rVV10's value. RPBE, without dispersion, has the same sign as r²SCAN+rVV10."}, {"quantity": "desorption energy of what leaves", "definition": "The energy of the products apart less that of the path's end. It includes the surface's relaxation afterwards, and no barrier to it was searched for.", "eV": {"r²SCAN+rVV10": 1.1, "HSE06-D3(BJ)": 1.24, "rev-vdW-DF2": 0.93, "RPBE": 0.03, "ωB97M-V": 1.04}, "agreement": "The slab's 4 methods with dispersion agree on the sign, and span 0.31 eV, or 28% of r²SCAN+rVV10's value."}, {"quantity": "reaction energy once the surface has settled", "definition": "The same equation's energy, with the surface after in the lowest form that a separate search found for the ligand on that atom. It was relaxed by DFT, at a cutoff of 570 eV throughout, and no path to it was calculated. This record's doubts don't cover that form.", "eV": {"r²SCAN+rVV10": 0.47, "rev-vdW-DF2": 0.51, "RPBE": 0.65, "HSE06-D3(BJ)": 0.38, "ωB97M-V": 0.49}, "agreement": "The slab's 4 methods with dispersion agree on the sign, and span 0.13 eV, or 28% of r²SCAN+rVV10's value. RPBE, without dispersion, has the same sign as r²SCAN+rVV10."}], "notes": ["Where two minima follow each other on the path, the saddle between them wasn't located. They can differ in conformation or in bonding.", "No rate is given, since the barrier or the vibrations that were calculated don't support one."], "states": {"about": "All of these are r²SCAN+rVV10's, unless a key names another method. An atom's number is its place in the cell, and a bonded neighbour is any atom within about 1.3 times the sum of the covalent radii, which at a saddle can be a mere contact. Energies count from the surface before the step, with any arriving gas far away. An imaginary wavenumber is from DFT's curvature along a direction that the optimiser's model gave, so its size is a lower limit. A slab's gap and edges are those of the whole thin slab at its k-points, surface states and underside included, so they aren't the material's own. Where a molecule has no bound empty level, its LUMO is a state of its box. The dipole is the whole cell's, and is positive where its positive end is on top. A bond is called parted once it's over a fifth longer than at first, so its atoms can still be bonded neighbours.", "in_order": [{"state": "the surface before the step", "is": "a minimum", "lengths_Å": {"F123–Li52": 1.99}, "bonded_neighbours_Å": {"Li52": "F110 1.95, F129 1.99, F124 1.99, F122 1.99, F123 1.99", "F123": "Li62 1.98, Li56 1.99, Li52 1.99, Li53 1.99, Li54 2.00"}, "bader_charges_e": {"Li52": 0.92, "F123": -0.91}, "gap_eV": {"r²SCAN+rVV10": 7.77, "HSE06-D3(BJ)": 8.75}, "band_edges_from_the_vacuum_eV": {"r²SCAN+rVV10": {"highest_filled": -8.18, "lowest_empty": -0.41}, "HSE06-D3(BJ)": {"highest_filled": -9.27, "lowest_empty": -0.53}}, "dipole_e_Å": -0.02}, {"state": "the arriving gas", "is": "a molecule of SiC₄H₁₂O", "lengths_Å": {"Si151–O164": 1.65}, "bonded_neighbours_Å": {"Si151": "O164 1.65, C156 1.86, C152 1.87, C160 1.87", "O164": "C165 1.41, Si151 1.65"}, "bader_charges_e": {"Si151": 3.05, "O164": -1.42}, "homo_lumo_gap_eV": {"r²SCAN+rVV10": 6.26, "HSE06-D3(BJ)": 6.69}}, {"state": "the path's start", "is": "a minimum", "energy_eV": -0.57, "lengths_Å": {"O164–Li52": 2.14, "Si151–F123": 4.03, "Si151–O164": 1.67, "F123–Li52": 2.01}, "bonded_neighbours_Å": {"Li52": "F123 2.01, F124 2.02, F129 2.02, F122 2.03, F110 2.20, O164 2.14", "F123": "Li56 1.97, Li62 1.98, Li53 1.98, Li54 1.99, Li52 2.01", "Si151": "O164 1.67, C160 1.86, C152 1.87, C156 1.87", "O164": "C165 1.43, Si151 1.67, Li52 2.14"}, "bader_charges_e": {"Li52": 0.92, "F123": -0.91, "Si151": 3.04, "O164": -1.42, "sum over the atoms from the gas": -0.01}, "gap_eV": {"r²SCAN+rVV10": 6.19, "HSE06-D3(BJ)": 6.71}, "dipole_e_Å": 0.26}, {"state": "intermediate 1", "is": "a minimum", "energy_eV": -0.44, "lengths_Å": {"O164–Li52": 2.22, "Si151–F123": 3.68, "Si151–O164": 1.67, "F123–Li52": 1.97}}, {"state": "the saddle", "is": "a saddle", "energy_eV": 1.68, "lengths_Å": {"O164–Li52": 1.88, "Si151–F123": 1.7, "Si151–O164": 2.69, "F123–Li52": 2.16}, "angles_deg": {"Si151–O164–Li52": 85, "F123–Li52–O164": 88, "O164–Si151–F123": 76, "Li52–F123–Si151": 108}, "imaginary_wavenumber_per_cm": 62, "bonded_neighbours_Å": {"Li52": "O164 1.88, F122 1.90, F129 1.99, F123 2.16, F124 2.17, F110 2.30", "F123": "Si151 1.70, Li52 2.16, Li53 2.23, Li56 2.43, Li62 2.49", "Si151": "F123 1.70, C156 1.86, C152 1.86, C160 1.88", "O164": "C165 1.38, Li52 1.88, Li74 2.03"}, "bader_charges_e": {"Li52": 0.91, "F123": -0.92, "Si151": 3.02, "O164": -1.31}, "gap_eV": {"r²SCAN+rVV10": 4.14, "HSE06-D3(BJ)": 4.83}, "dipole_e_Å": -0.14, "other_bonds_since_the_reactants": "Li74–O164 formed, and Li54–F123, Li56–F123, Li62–F123, Li74–F119 and Li74–F133 parted"}, {"state": "the path's end", "is": "a minimum", "energy_eV": 1.51, "lengths_Å": {"O164–Li52": 1.87, "Si151–F123": 1.68, "Si151–O164": 3.7, "F123–Li52": 2.58}, "bonded_neighbours_Å": {"Li52": "F122 1.83, F124 1.93, F129 2.42, O164 1.87", "F123": "Si151 1.68, Li56 2.25, Li53 2.32, Li62 2.38", "Si151": "F123 1.68, C156 1.84, C152 1.85, C160 1.85", "O164": "C165 1.38, Li52 1.87, Li74 1.91"}, "bader_charges_e": {"Li52": 0.91, "F123": -0.92, "Si151": 3.03, "O164": -1.34}, "gap_eV": {"r²SCAN+rVV10": 3.82, "HSE06-D3(BJ)": 4.5}, "dipole_e_Å": -0.04, "other_bonds_since_the_reactants": "Li74–O164 formed, and Li52–F110, Li52–F129, Li54–F123, Li62–F123 and Li74–F119 parted"}, {"state": "the surface after the step", "is": "a minimum", "lengths_Å": {"O164–Li52": 1.8}, "bonded_neighbours_Å": {"Li52": "O164 1.80, F122 1.84, F124 1.88", "O164": "C165 1.38, Li52 1.80, Li74 1.84"}, "bader_charges_e": {"Li52": 0.91, "O164": -1.36}, "gap_eV": {"r²SCAN+rVV10": 3.48, "HSE06-D3(BJ)": 4.38}, "band_edges_from_the_vacuum_eV": {"r²SCAN+rVV10": {"highest_filled": -4.76, "lowest_empty": -1.28}, "HSE06-D3(BJ)": {"highest_filled": -5.6, "lowest_empty": -1.22}}, "dipole_e_Å": -0.47, "other_bonds_since_the_reactants": "Li74–O164 formed, and Li52–F110, Li52–F129, Li74–F119 and Li74–F124 parted"}, {"state": "the leaving gas", "is": "a molecule of SiC₃H₉F", "lengths_Å": {"Si151–F123": 1.61}, "bonded_neighbours_Å": {"F123": "Si151 1.61", "Si151": "F123 1.61, C156 1.86, C152 1.86, C160 1.86"}, "bader_charges_e": {"F123": -0.88, "Si151": 3.06}, "homo_lumo_gap_eV": {"r²SCAN+rVV10": 7.31, "HSE06-D3(BJ)": 7.63}}]}, "structures": {"about": "Positions in Å of the reacting groups and the atoms that hold them, with the vacuum along +z. The minima and saddles are r²SCAN+rVV10's. The slab is periodic in its plane, so two bonded atoms may be printed a cell apart.", "the path's start": "Li52 5.79 5.79 14.19; Li53 6.47 3.07 13.93; Li54 4.78 4.11 12.01; Li56 3.75 2.38 13.92; Li62 3.07 5.10 13.92; Li74 8.52 6.48 13.90; F110 5.79 5.79 11.99; F122 6.83 7.52 13.98; F123 4.76 4.07 14.00; F124 7.52 4.76 13.98; F129 4.07 6.83 14.00; Si151 4.66 6.34 17.32; C152 4.37 8.18 17.20; H153 5.28 8.75 17.40; H154 3.99 8.48 16.22; H155 3.63 8.50 17.95; C156 5.10 5.91 19.08; H157 4.22 6.05 19.72; H158 5.39 4.86 19.17; H159 5.90 6.52 19.49; C160 3.18 5.35 16.78; H161 2.57 5.87 16.04; H162 3.49 4.39 16.36; H163 2.53 5.14 17.63; O164 5.93 5.90 16.33; C165 7.26 6.24 16.71; H166 7.95 5.62 16.12; H167 7.47 7.29 16.52; H168 7.44 6.02 17.76", "the saddle": "Li52 5.88 5.99 14.29; Li53 6.64 2.99 13.90; Li54 4.80 4.11 11.82; Li56 3.68 2.24 13.98; Li62 2.92 5.23 13.95; Li74 8.18 6.30 14.59; F110 5.76 5.75 12.00; F122 6.80 7.60 13.86; F123 4.96 4.12 14.85; F124 7.52 4.64 13.88; F129 4.07 6.78 14.03; Si151 5.01 3.99 16.54; C152 4.10 5.44 17.25; H153 3.99 6.23 16.51; H154 3.11 5.14 17.61; H155 4.65 5.88 18.09; C156 6.68 3.44 17.13; H157 7.08 4.16 17.84; H158 6.64 2.45 17.58; H159 7.39 3.43 16.30; C160 3.87 2.51 16.74; H161 2.88 2.67 16.33; H162 4.29 1.59 16.31; H163 3.74 2.32 17.81; O164 6.71 6.00 15.97; C165 6.72 7.11 16.79; H166 7.56 7.80 16.58; H167 5.80 7.73 16.72; H168 6.82 6.85 17.87", "the path's end": "Li52 6.29 6.03 14.61; Li53 6.63 2.97 13.91; Li54 4.81 4.12 11.82; Li56 3.66 2.24 13.93; Li62 2.96 5.23 13.95; Li74 8.60 6.47 14.50; F110 5.77 5.76 11.93; F122 6.77 7.63 13.87; F123 4.76 3.97 14.87; F124 7.45 4.65 13.92; F129 4.06 6.79 14.06; Si151 4.78 3.75 16.53; C152 4.17 5.36 17.20; H153 4.86 6.17 16.96; H154 3.18 5.61 16.82; H155 4.09 5.31 18.29; C156 6.53 3.36 16.96; H157 6.62 3.19 18.03; H158 6.89 2.46 16.45; H159 7.15 4.23 16.69; C160 3.59 2.36 16.84; H161 2.58 2.59 16.49; H162 3.91 1.42 16.38; H163 3.52 2.18 17.92; O164 7.49 6.21 16.04; C165 7.45 7.19 17.00; H166 8.46 7.55 17.30; H167 6.90 8.11 16.69; H168 6.97 6.86 17.94"}, "notes_on_the_results": {"doubts": ["Another proposed path, which might be lower, came to nothing in DFT. The path has a hump, beyond which no minimum was found.", "The highest saddle lies 1.0 eV above the top of the potential's best path. Either the potential is that far off here, or DFT has lost a lower route.", "By the surface after the step, Li52 has lost 2 further bonds and risen 1.0 Å. So this path also pulls that atom from its site, and says little about the step at a more open one.", "This path leaves the surface 2.13 eV above its lowest form, so its reaction energy, and any rise to its products, overstate what the exchange has to cost."]}, "run_times": ["search for a molecule's low forms with the learned potential OrbMol-v2, 2 runs (14 to 18 atoms): 22 to 34 s each on 8 vCPUs (AMD EPYC, Intel Xeon).", "search for the step's paths with the learned potential PET-MAD and D3(BJ) (168 atoms): 8,108 s on 16 vCPUs (AMD EPYC).", "r²SCAN+rVV10 relaxation, with the learned potential PET-MAD choosing the steps, 7 runs (150 to 168 atoms): 31 to 224 s each on 16 vCPUs (AMD EPYC, AMD EPYC 9755, Intel Xeon, Intel Xeon Platinum 8488C).", "r²SCAN+rVV10 single point, with a search for lower electronic states, 11 runs (150 to 168 atoms): 37 to 129 s each on 16 vCPUs (AMD EPYC, AMD EPYC 9755, Intel Xeon, Intel Xeon 6975P-C).", "r²SCAN+rVV10 relaxation of a molecule in the DFT code, with the learned potential PET-MAD choosing the steps, 3 runs (14 to 18 atoms): 23 to 39 s each on 8 vCPUs (AMD EPYC, AMD EPYC 9755).", "r²SCAN+rVV10 single point of a molecule in the DFT code, with a search for lower electronic states, 5 runs (14 to 18 atoms): 28 to 71 s each on 8 vCPUs (AMD EPYC, AMD EPYC 9755).", "r²SCAN+rVV10 search for saddles and their ends in the DFT code, with the learned potential PET-MAD choosing the steps (168 atoms): 6,614 s on 16 vCPUs (AMD EPYC).", "rev-vdW-DF2 single point of a molecule in the DFT code, with a search for lower electronic states, 4 runs (14 to 18 atoms): 23 to 42 s each on 8 vCPUs (AMD EPYC, AMD EPYC 9755).", "RPBE single point of a molecule in the DFT code, with a search for lower electronic states, 4 runs (14 to 18 atoms): 15 to 20 s each on 8 vCPUs (AMD EPYC, AMD EPYC 9755, Intel Xeon 6975P-C).", "HSE06-D3(BJ) single point of a molecule in the DFT code, with a search for lower electronic states, 3 runs (14 to 18 atoms): 29 to 69 s each on 8 vCPUs (AMD EPYC, Intel Xeon).", "ωB97M-V single point of a molecule in the DFT code, with a search for lower electronic states, 2 runs (14 to 18 atoms): 118 to 166 s each on 8 vCPUs (AMD EPYC 9755, Intel Xeon).", "rev-vdW-DF2 single point, with a search for lower electronic states, 2 runs (150 to 154 atoms): 28 to 59 s each on 16 vCPUs (AMD EPYC).", "RPBE single point, with a search for lower electronic states, 2 runs (150 to 154 atoms): 17 to 112 s each on 16 vCPUs (AMD EPYC, Intel Xeon).", "HSE06-D3(BJ) single point, with a search for lower electronic states (150 atoms): 21 s on one H200.", "ωB97M-V single point, with a search for lower electronic states (150 atoms): 25 s on one H200.", "rev-vdW-DF2 single points on 4 structures in the DFT code, with a search for lower electronic states (168 atoms): 315 s on 16 vCPUs (Intel Xeon 6975P-C).", "RPBE single points on 4 structures in the DFT code, with a search for lower electronic states (168 atoms): 178 s on 16 vCPUs (Intel Xeon 6975P-C).", "HSE06-D3(BJ) single points on 4 structures in the DFT code, with a search for lower electronic states (168 atoms): 63 s on one H100.", "ωB97M-V single points on 4 structures in the DFT code, with a search for lower electronic states (168 atoms): 117 s on one H100.", "r²SCAN+rVV10 force constants by finite differences in the DFT code, 5 runs (150 to 168 atoms): 1,331 to 3,476 s each on 16 vCPUs (AMD EPYC, AMD EPYC 9755, Intel Xeon, Intel Xeon 6975P-C).", "r²SCAN+rVV10 force constants by finite differences in the DFT code, 2 runs (14 to 18 atoms): 127 to 295 s each on 8 vCPUs (AMD EPYC, Intel Xeon).", "search for bound states with the learned potential PET-MAD and D3(BJ) (168 atoms): 365 s on 16 vCPUs (Intel Xeon).", "search for low forms with the learned potential PET-MAD and D3(BJ) (154 atoms): 1,523 s on 16 vCPUs (AMD EPYC).", "HSE06-D3(BJ) single point, with a search for lower electronic states (154 atoms): 36 s on one H100.", "ωB97M-V single point, with a search for lower electronic states (154 atoms): 23 s on one H100.", "r²SCAN+rVV10 relaxation of a molecule in the DFT code, with the learned potential OrbMol-v2 choosing the steps, 2 runs (14 to 18 atoms): 19 to 24 s each on 16 vCPUs (AMD EPYC).", "HSE06-D3(BJ) single point of a molecule in the DFT code, with a search for lower electronic states (18 atoms): 10 s on one H200.", "ωB97M-V single point of a molecule in the DFT code, with a search for lower electronic states, 2 runs (14 to 18 atoms): 18 to 20 s each on one H200.", "a run of the DFT code that needed more memory (14 atoms): 55 s on 8 vCPUs (AMD EPYC)."]}